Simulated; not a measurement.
{"step": "Ti(N(CH3)2)2Cl* → Ti(N(CH3)2)Cl* + N(CH3)2*", "face": "TiN(100)", "about": "Part of a network of reactions for the thermal atomic layer deposition of TiN on itself. The slab was cut from the crystal at rev-vdW-DF2's lattice (a = 4.230 Å), and is 6.4 Å thick, with its lowest 50% of atoms held and N and Ti outermost. In rev-vdW-DF2 it had the lowest surface energy of 6 endings with the film's own formula, of 6 low-index faces that aren't polar, each in its smallest cell. In rev-vdW-DF2's tests of this slab with Cl, CO and an adatom, a finer k-mesh than the energies' moved an energy of adsorption by up to 0.03 eV (1.4%), a wider cell (where the site was the same) by 0.010 eV (0.5%), and more held layers by 0.12 eV (6.2%), where the percentages are of those energies' mean size. Its low work function can bring the program's warning of density in the vacuum, but 7.5 Å more vacuum moved the energies of NH₃, NH₂ and Br by under 0.001 eV (0.1% of their binding). Vibrations are taken on a rigid slab, so by the reduced mass the stretch of a bond to one of its N, other than H's, can be a quarter or more too low.", "method": "Plane-wave PAW DFT in our DFT code. rev-vdW-DF2 made the structures and vibrations, from starts that learned potentials proposed, and r²SCAN+rVV10, optB88-vdW and RPBE are single points on those structures. optB88-vdW is close kin to rev-vdW-DF2, so their agreement shows little, and RPBE has no dispersion, so it binds large fragments too weakly. A star marks what is adsorbed. Each fragment is alone in its cell on a clean face, where a film that grows is crowded and rough. Energies are electronic, with no zero-point energy unless they say so. The slab is Ti48N48, with its lowest 48 atoms held, in a cell of 1.07 nm² by 25 Å, with a dipole correction. Its k-mesh is 2×2 shifted for structures and 3×3 for energies, which are extrapolated from a Gaussian smearing of 0.2 eV. Each energy had a search for lower electronic states. rev-vdW-DF2's also tested for a magnet, and the other methods have spin only where it found one. Wavenumbers are with the slab held still, so by the reduced mass the stretch of a bond to one of its atoms is too low, by up to about half where that atom is much the lighter. Reactants and products are each at their lowest found, and apart, from runs that aren't among those timed here. Atoms count as bonded within 1.22 times the sum of their covalent radii plus 0.1 Å, and hollows of different stacking aren't told apart.", "search": "The learned potential PET-MAD began 18 scans and 40 guesses with the bonds half made, and refined the lowest, which it also tried at 24 other places. Another learned potential climbed from 32 copies of the lowest tops. DFT tried 2 of the lowest paths, and a lower one may exist. Moves between sites and conformers are taken to be faster than the step. One calculator jumped between all these structures, which is the likely cause of any warning on its trajectory's energy.", "known_errors": ["Against 15 barriers of small molecules on Ru, Rh, Ir and NiAl, derived from measurements (three are those of functionals that match molecular beams, one of them RPBE), the mean absolute error was 0.41 eV (46% of the mean size) in rev-vdW-DF2, 0.50 (55%) in r²SCAN+rVV10, 0.35 (39%) in optB88-vdW and 0.16 (18%) in RPBE. On average rev-vdW-DF2 put the 7 from the gas 0.56 eV (77%) too low, the 5 splittings on the surface 0.29 eV (31%) too low and the 3 recombinations 0.28 eV (22%) too high. In rev-vdW-DF2, 29 differences between them of over 0.2 eV (0.87 on average) were 58% off, and 86% had the right sign. So rev-vdW-DF2 missed our pass mark (0.2 eV and 25%, with differences under 50% off and 85% right in sign). RPBE met it. Trends between faces are barely tested. No measured case had a halogen, a precursor or a large ligand, or was on Mo or a silicide.", "In all 26 whole reactions that were checked against tabulated enthalpies (of metal halides, carbonyls and RuO₄), all four methods put the way from the gaseous precursor to the film too far uphill, by a mean 1.6 to 1.9 eV a molecule (47% to 57% of the mean size). Their spread doesn't show this error, and how it's shared among the steps is unknown.", "A random 162 steps were searched again on PET-MAD alone, about three times as hard and from another seed. In rev-vdW-DF2 its top was over 0.1 eV lower (about 14% of a typical barrier) in 24, and that much higher in 11. Only 10 of the lower ones were converged saddles that lead to the products, and those were at most 0.5 eV lower.", "As a test of the program alone, VASP made r²SCAN+rVV10 single points on the same structures for 1099 steps of smaller fragments without spin. Its barriers differed from our DFT code's by a mean 0.004 eV (0.6% of their mean size), and by at most 0.03."], "outcome": "The top is a saddle that was converged on DFT's forces, with a negative curvature along its mode. DFT relaxations from its two sides gave the structures before and after it. Those could stop at 0.05 eV/Å, so either may be a shelf and no true minimum.", "top_above_the_reactants_eV": {"rev-vdW-DF2": 1.56, "r²SCAN+rVV10": 1.55, "optB88-vdW": 1.5, "RPBE": 1.44, "range": "0.12 eV, 8% of their mean size (0.06 eV without RPBE)"}, "reaction_energy_eV": {"rev-vdW-DF2": 0.9, "r²SCAN+rVV10": 0.83, "optB88-vdW": 0.86, "RPBE": 0.52, "range": "0.38 eV, 49% of their mean size (0.07 eV without RPBE)", "signs": "agree"}, "rates": {"about": "By transition-state theory, at kT/h over the highest in free energy of the top and the two sides, with no tunnelling, diffusion or count of equivalent paths. Where two fragments meet, a constant is per site, and is to be multiplied by both coverages. The adsorbate's atoms vibrate harmonically on a rigid slab, with imaginary modes and those under 50 cm⁻¹ raised to that, which understates the entropy of what is loosely bound.", "°C": [200, 300, 400], "forward": {"rev-vdW-DF2_zero_point_change_to_the_top_eV": -0.04, "rev-vdW-DF2_prefactor_over_the_top_at_300_°C_per_s": "1.1e+13", "log10_rate_constant_per_s": {"rev-vdW-DF2": [-3.2, -0.3, 1.7], "r²SCAN+rVV10": [-3.1, -0.2, 1.8], "optB88-vdW": [-2.6, 0.2, 2.1], "RPBE": [-2.0, 0.7, 2.6], "range": [1.2, 1.0, 0.9], "range_without_RPBE": [0.6, 0.5, 0.4]}}, "backward": {"rev-vdW-DF2_zero_point_change_to_the_top_eV": 0.01, "rev-vdW-DF2_prefactor_over_the_top_at_300_°C_per_s": "6.0e+11", "log10_rate_constant_per_s": {"rev-vdW-DF2": [4.8, 6.0, 6.8], "r²SCAN+rVV10": [4.1, 5.4, 6.4], "optB88-vdW": [4.8, 6.0, 6.9], "RPBE": [1.9, 3.6, 4.9], "range": [2.9, 2.4, 2.0], "range_without_RPBE": [0.7, 0.6, 0.5]}}}, "in_rev-vdW-DF2": {"apart": {"Ti(N(CH3)2)2Cl*": "Ti to 1 N and 4 Ti; N to 1 Ti (×2); Cl to 1 Ti", "Ti(N(CH3)2)Cl*": "Ti to 1 N and 4 Ti; N to 1 Ti; Cl to 1 Ti", "N(CH3)2*": "N to 1 Ti"}, "along_the_path": {"before": {"eV_against_the_top_on_the_structures_mesh": -1.58, "parting_Ti1–N15_Å": 2.03, "bonded": "Ti to 1 N and 4 Ti; N to 1 Ti (×2); Cl to 1 Ti"}, "top": {"eV_against_the_top_on_the_structures_mesh": 0.0, "parting_Ti1–N15_Å": 3.41, "bonded": "Ti to 1 N and 4 Ti; N to 1 Ti (×2); Cl to 1 Ti"}, "after": {"eV_against_the_top_on_the_structures_mesh": -0.69, "parting_Ti1–N15_Å": 4.84, "bonded": "Ti to 1 N and 4 Ti; N to 1 Ti (×2); Cl to 1 Ti"}}, "at_the_top": {"bonds_to_the_slab_Å": {"Ti1–N(s)": [1.89], "Ti1–Ti(s)": [2.82, 2.86, 3.04, 3.05], "N6–Ti(s)": [2.31], "N15–Ti(s)": [2.18], "Cl20–Ti(s)": [2.74]}, "own_bonds_Å": {"Ti1–N6": 2.05, "C2–N6": 1.47, "N6–C7": 1.47, "C11–N15": 1.46, "N15–C16": 1.46, "Ti1–Cl20": 2.32}, "bader_charge_e": -0.58, "bader_charges_e": {"Ti1": 1.31, "C2": 0.3, "N6": -1.18, "C7": 0.31, "C11": 0.33, "N15": -1.1, "C16": 0.34, "Cl20": -0.7}, "work_function_eV": {"clean": 3.17, "with_it": 3.32}, "d_band_centre_of_the_bonded_atoms_when_clean_eV": 0.79, "largest_move_of_a_slab_atom_Å": 0.32, "wavenumbers_cm-1": "148i 73 87 90 98 107 113 124 155 166 181 221 222 231 235 260 271 296 326 329 370 402 478 510 901 908 1014 1022 1056 1057 1091 1099 1107 1112 1178 1205 1367 1369 1386 1393 1397 1412 1414 1423 1433 1439 1446 1453 2807 2825 2828 2832 2846 2859 2894 2899 2930 3003 3005 3043", "structure_Å": "Ti1 0.00 0.00 1.91; C2 -0.53 -2.80 2.86; H3 -0.36 -3.87 2.59; H4 -0.53 -2.74 3.96; H5 -1.52 -2.51 2.49; N6 0.52 -1.95 2.28; C7 1.80 -2.29 2.90; H8 2.06 -3.36 2.70; H9 2.60 -1.66 2.52; H10 1.75 -2.19 4.01; C11 2.60 2.63 2.85; H12 3.46 3.26 3.16; H13 2.10 2.29 3.78; H14 1.88 3.27 2.32; N15 3.04 1.53 2.01; C16 3.99 0.76 2.79; H17 3.51 0.27 3.66; H18 4.81 1.39 3.19; H19 4.46 -0.05 2.20; Cl20 -0.63 2.11 2.64; Ti(s) -0.27 2.29 -0.07; Ti(s) 2.37 0.68 0.12; Ti(s) -1.97 -0.30 -0.08; Ti(s) 0.64 -2.01 -0.02; N(s) 0.21 0.14 0.04"}}, "run_times": ["a search for a fragment's poses with the learned potential PET-MAD (116 atoms): 1,158 s on 16 vCPUs (Intel Xeon).", "a search for a step's saddles with the learned potential PET-MAD (116 atoms): 2,094 s on 16 vCPUs (AMD EPYC).", "rev-vdW-DF2 search for a saddle and its ends in our DFT code, with the learned potential PET-MAD choosing the steps (116 atoms): 812 s on 16 vCPUs (AMD EPYC).", "rev-vdW-DF2 relaxation of a slab in our DFT code (96 atoms): 72 s on 16 vCPUs (Intel Xeon).", "rev-vdW-DF2 single point on a slab in our DFT code, with a search for lower electronic states, 3 runs (96 to 116 atoms): 53 to 424 s each on 16 vCPUs (AMD EPYC, Intel Xeon).", "r²SCAN+rVV10 single point on a slab in our DFT code, with a search for lower electronic states, 2 runs (96 to 116 atoms): 141 to 261 s each on 16 vCPUs (AMD EPYC).", "optB88-vdW single point on a slab in our DFT code, with a search for lower electronic states, 2 runs (96 to 116 atoms): 53 to 93 s each on 16 vCPUs (AMD EPYC, Intel Xeon).", "RPBE single point on a slab in our DFT code, with a search for lower electronic states, 2 runs (96 to 116 atoms): 92 to 125 s each on 16 vCPUs (Intel Xeon).", "searches for saddles and their ends with a learned potential, and not DFT (116 atoms): 29 s on one shared H100.", "rev-vdW-DF2 force constants of an adsorbate by finite differences in our DFT code, 4 runs (116 atoms): 507 to 1,072 s each on 16 vCPUs (AMD EPYC, Intel Xeon)."]}